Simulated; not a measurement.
{"formula": "Sr2Cu4AgAs3", "space_group": "P-4m2", "property": "plasma frequency and Fermi velocity", "method": {"name": "r²SCAN", "program": "The DFT code and BoltzTraP2 26.3.1", "known_error": "In our tests on 28 metals, its plasma frequencies missed the measured ones by 13% in the median and were mostly too high, most of all in the magnets Fe and FeSn, at 1.7 and 2.6 times the measured."}, "notes": ["BoltzTraP2 interpolated the bands from 276 irreducible k-points. The sums over the Fermi surface are at 300 K, without spin–orbit coupling. The plasma frequency is Drude's, unscreened. All electrons are taken to have one mean free path λ, which isn't calculated. Correlations that make electrons heavier are left out."], "values": {"plasma_frequency_eV": 3.28, "rms_fermi_velocity_1e5_m_per_s": 5.53, "resistivity_times_mean_free_path_1e-16_ohm_m2": 28.2, "lowest_plasma_frequency_eV": 1.65, "highest_plasma_frequency_eV": 3.84, "resistivity_times_mean_free_path_along_best_axis_1e-16_ohm_m2": 21.4, "resistivity_times_mean_free_path_along_worst_axis_1e-16_ohm_m2": 77.6}, "structure": {"cell": {"a": 4.293, "c": 10.169}, "sites": [["Sr", "2g", 0, 0.5, 0.2412], ["Cu", "1a", 0, 0, 0], ["Cu", "1b", 0.5, 0.5, 0], ["Cu", "2g", 0, 0.5, 0.6327], ["Ag", "1c", 0.5, 0.5, 0.5], ["As", "1d", 0, 0, 0.5], ["As", "2g", 0, 0.5, 0.8687]], "relaxed_in": "r²SCAN", "starting_structure": "a calculated one from the Alexandria database"}, "ground_state": {"method": "r²SCAN", "program": "dft", "energy_above_hull_meV_per_atom": 56, "magnetic_order": "none"}, "notes_on_the_results": {"notes": ["The plasma frequency is 3.84 eV in the ab plane and 1.65 along c, with a root mean square of 3.28. On their own k-mesh, these sums have 0.25 states per eV and atom at the Fermi level.", "The resistivity times λ is 21.4 × 10⁻¹⁶ Ω m² in the ab plane and 77.6 along c, with a harmonic mean of 28.2."]}, "run_times": {"this_property": ["r²SCAN single point with band energies (10 atoms, 256 k-points, bands at 50 k-points): 31 s on 4 vCPUs (AMD EPYC).", "r²SCAN single point with band energies, 4 runs (10 atoms, 256 k-points): from 17 s (bands at 126 k-points) to 31 s (bands at 320 k-points) on 16 vCPUs (AMD EPYC), summing to 1.8 min.", "BoltzTraP2, band interpolation and Boltzmann transport, 3 runs (10 atoms, 5 bands): from 4 s (50 irreducible k-points) to 5 s (276 irreducible k-points) on 4 vCPUs (Intel Xeon), summing to 14 s.", "Together these used 32 vCPU-minutes."]}}